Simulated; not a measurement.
{"formula": "Tl2Sr(SeO4)2", "space_group": "R-3m", "property": "relaxed structure and formation energy", "method": {"name": "r²SCAN", "program": "our DFT code", "known_error": "On oxides and halides in our tests, it missed measured formation enthalpies by 0.07 eV per atom and volumes by 1% on average. Its competing phases and elements may have used one too. Put on one zero, their energies agreed within 0.13 meV per atom in nine of ten, but about one magnetic run in fifty ended in another state."}, "notes": ["The values with spin–orbit coupling rest on a further run, with no atom moved. All the others leave it out. In our tests on six compounds, our DFT code and VASP differed by 0.01 eV per atom on average in the coupling's effect on the formation energy.", "The hull is built from a list of measured and predicted phases of these elements, in the same method. Most of those were relaxed by a learned potential and then loosely by DFT, which in a few left the potential's cell as it was.", "Without spin–orbit coupling, which lowers free atoms of Tl, Pb, Bi and Po, the cohesive energy is too high.", "A label such as O1 counts that element's sites, in the structure's order.", "Our list of phases has no other structure of this formula, so none was compared.", "The gap in r²SCAN is typically 20 to 30% too narrow, by our tests."], "caution": "Some of these results are doubtful; see the notes after them.", "values": {"formation_energy_eV_per_atom": -1.349, "energy_above_hull_meV_per_atom": 0, "cohesive_energy_eV_per_atom": 3.94, "band_gap_eV": 4.24, "gap_is_direct": false, "least_direct_gap_eV": 4.53, "density_g_per_cm3": 6.11, "volume_Å3_per_atom": 16.35, "magnetic_order": "none", "formation_energy_with_spin_orbit_eV_per_atom": -1.317, "band_gap_with_spin_orbit_eV": 4.17, "least_direct_gap_with_spin_orbit_eV": 4.47, "dimensions_of_bonding": 3, "is_polar": false, "nearest_neighbours_Å": {"Se–O": 1.64, "Sr–O": 2.61, "Tl–O": 2.67}, "neighbours": {"Tl": "10 O (1 at 2.67, 6 at 3.05 and 3 at 3.11 Å)", "Sr": "12 O (6 at 2.61 and 6 at 3.33 Å) [distorted SrO₁₂ icosahedron]", "Se": "4 O (1 at 1.64 and 3 at 1.65 Å) [SeO₄ tetrahedron]", "O1": "1 Se at 1.64 Å, 1 Tl at 2.67 Å (Se–O–Tl 180°) and 3 Sr at 3.33 Å", "O2": "1 Se at 1.65 Å, 1 Sr at 2.61 Å and 3 Tl (2 at 3.05 and 1 at 3.11 Å)"}, "shortest_distances_of_other_pairs_Å": {"Sr–Se": 3.6, "Tl–Tl": 3.67}, "lowest_mixture_of_other_formulas": [{"formula": "Tl2SeO4", "space_group": "P2_12_12_1", "share_of_atoms": 0.538, "formation_energy_eV_per_atom": -0.91, "structure_is_from": "the Materials Project"}, {"formula": "SrSeO4", "space_group": "P2_1/c", "share_of_atoms": 0.462, "formation_energy_eV_per_atom": -1.856, "structure_is_from": "the Materials Project"}], "energy_above_that_mixture_meV_per_atom": -2}, "structure": {"cell": {"a": 5.749, "c": 22.287}, "sites": [["Tl", "6c", 0, 0, 0.2017], ["Sr", "3a", 0, 0, 0], ["Se", "6c", 0, 0, 0.3954], ["O", "6c", 0, 0, 0.3216], ["O", "18h", 0.1566, 0.8434, 0.5802]], "relaxed_in": "r²SCAN", "before_relaxation": {"source": "a calculated one from the Materials Cloud three-dimensional crystals database, as copied in the data set Massive Atomic Diversity", "space_group": "R-3m", "cell": {"a": 5.721, "c": 22.105}, "sites": [["Tl", "6c", 0, 0, 0.2013], ["Sr", "3a", 0, 0, 0], ["Se", "6c", 0, 0, 0.3958], ["O", "6c", 0, 0, 0.3209], ["O", "18h", 0.1586, 0.8414, 0.5793]]}}, "notes_on_the_results": {"notes": ["A learned potential took the relaxation's first steps, and DFT finished it. Its relaxation looked for no distortion of lower symmetry, except any that an order of spins or orbitals brings. A separate calculation of its harmonic phonons, in the same method, gave an imaginary mode. That may mean that the crystal would distort at 0 K. These values are for the structure as given.", "Through its 10 O, Tl shares faces with 3 Tl and 4 Sr, edges with 3 Se, and corners with 6 Tl and 4 Se. Through its 12 O, Sr shares faces with 8 Tl, and edges with 6 Sr and 6 Se. Through its 4 O, Se shares edges with 3 Tl and 3 Sr, and corners with 4 Tl.", "The formation energy is relative to hcp Tl, fcc Sr (ferromagnetic in r²SCAN, unlike the real metal; the moments lower that metal by about 8 meV per Sr atom), trigonal Se and O₂ molecules.", "No moments survive from a start with parallel spins.", "The band gap is indirect, from the zone-boundary point k = (0, 0.5, 1) to the zone-boundary point k = (0, 0, 1.5). The least direct gap lies at the zone-boundary point k = (0, 0, 1.5). Here k is in the reciprocal axes of the conventional cell."]}, "run_times": {"relaxation_and_ground_state": ["Our DFT code, r²SCAN single point, 2 runs (13 atoms): 6 s (36 k-points) and 9 s (49 k-points, spin-polarised) on 4 vCPUs (AMD EPYC).", "Our DFT code, r²SCAN relaxation (13 atoms, 49 k-points, 6 steps): 11 s on 4 vCPUs (AMD EPYC).", "Our DFT code, r²SCAN relaxation (13 atoms, 196 k-points, 2 steps): 6 s on 16 vCPUs (AMD EPYC).", "Our DFT code, r²SCAN single point with band energies, 3 runs (13 atoms, 49 k-points): from 8 s (bands at 7 k-points) to 13 s (bands at 25 k-points) on 4 vCPUs (AMD EPYC), summing to 30 s.", "Our DFT code, r²SCAN+SOC single point with band energies (13 atoms, 36 k-points, bands at 10 k-points): 6 s on 16 vCPUs (AMD EPYC).", "Together these used 6.9 vCPU-minutes."]}}